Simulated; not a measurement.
{"formula": "Y3PdPt2In3", "space_group": "P-62m", "property": "phonon-limited electrical resistivity", "method": {"name": "Harmonic phonons and their coupling to the electrons by linear response in r²SCAN, without spin–orbit coupling, and then the Boltzmann equation, whose result our own script scales to the converged plasma energy", "program": "dft", "known_error": "In our tests it gave 0.35 to 1.6 times the measured resistivities of 37 compounds, and typically 0.85 times."}, "notes": ["Pd and Pt are ordered here on sites with like surroundings, over which a real sample may mix them at random. The resistivity is the ordered model's. Scattering by disorder is left out, and can far outweigh the phonons', so the disordered alloy's may be many times higher.", "The mesh of phonons stands for a supercell 11 Å wide. The electrons' smearing of 0.4 eV, with which the phonons were calculated, can hide a weak charge-density wave. For the sums over the Fermi surface, the phonons and their coupling were interpolated onto a much denser mesh.", "The resistivity that is given without an axis is the inverse of the conductivity's mean over directions, the mean free path is a mean too, and the plasma energy a root mean square.", "In our tests on 20 superconductors, λ in r²SCAN was typically 1.5 times the value inferred from experiment."], "caution": "Some of these results are doubtful; see the notes after them.", "structure": {"cell": {"a": 7.677, "c": 3.817}, "sites": [["Y", "3f", 0.4107, 0, 0], ["Pd", "1a", 0, 0, 0], ["Pt", "2d", "1/3", "2/3", 0.5], ["In", "3g", 0.7422, 0, 0.5]], "relaxed_in": "r²SCAN", "starting_structure": "a calculated one from the Open Quantum Materials Database"}, "values": {"resistivity_300K_microohm_cm": 40, "resistivity_by_axis_300K_microohm_cm": {"a": 66, "c": 22}, "resistivity_rise_300K_percent_per_K": 0.35, "resistivity_77K_microohm_cm": 7.6, "resistivity_of_8nm_wire_along_best_of_three_axes_300K_microohm_cm": 26, "current_weighted_mean_free_path_300K_nm": 5.1, "drude_lifetime_300K_fs": 7.6, "electronic_thermal_conductivity_by_wiedemann_franz_300K_W_per_m_K": 18, "plasma_energy_eV": 4.0, "plasma_energy_by_axis_eV": {"a": 3.1, "c": 5.4}, "root_mean_square_fermi_speed_1e6_m_per_s": 0.4, "states_of_both_spins_at_fermi_level_per_eV_per_atom": 0.85, "electron_phonon_coupling_lambda": 0.66, "transport_electron_phonon_coupling": 0.63, "phonon_energy_below_which_half_of_the_transport_coupling_lies_meV": 13, "phonon_energy_below_which_half_of_the_resistivity_at_77K_lies_meV": 11}, "ground_state": {"method": "r²SCAN", "program": "dft", "energy_above_hull_meV_per_atom": 0, "magnetic_order": "none"}, "notes_on_the_results": {"notes": ["The density of states is averaged over much less than 0.1 eV, and a mean over that range differs from it.", "In μΩ cm, the resistivity is 1207 times the transport coupling, λ_tr, over the square of the plasma energy in eV, times 0.98 for how fully 300 K excites the phonons, and times 0.86 for the rest: the current favours the states that scatter least, and the bands change within kT of the Fermi level. The rise with temperature and the value at 77 K are by Ziman's formula, which at 77 K lay 10 to 80% above the full Boltzmann equation in our tests.", "The wire is a square one along c, the best of three directions at right angles, whose walls scatter every electron diffusely. Wires in other directions may differ: in our two tests on cubic metals, they gave up to 7% more in NiAl, and about twice as much in ReO₃.", "The mean free path isn't scaled to the converged plasma energy, and its convergence with the mesh for the Fermi surface wasn't checked. With an eighth of the points on the mesh for the Fermi surface, the resistivity comes out within 1%, and the wire's differs by 2%. The full mesh's density of states is within 3% of the converged one. The phonons' own mesh wasn't refined. At q = (0, 0, 0.5) and q = (0.5, 0, 0.5) in the reciprocal axes of the cell that is given, where a distortion would double the primitive cell, the phonons are merely interpolated, so an instability there could be missed.", "The Fermi level lies on a narrow peak, where the density of states is 40% above its mean over about 0.2 eV either way. The smeared phonons don't feel that peak, and scattering would wash it out, so λ may be too high. Spin fluctuations are left out, and if they are strong here they would add to the resistivity. Spin–orbit coupling is left out, which may matter with Pt."]}, "run_times": {"this_property": ["r²SCAN single point, 2 runs (9 atoms): 16 s (54 k-points) and 18 s (637 k-points) on 4 vCPUs (Intel Xeon).", "r²SCAN relaxation (9 atoms, 250 k-points, 7 steps): 74 s on 4 vCPUs (Intel Xeon).", "r²SCAN relaxation (9 atoms, 637 k-points, 5 steps): 25 s on 16 vCPUs (Intel Xeon).", "r²SCAN DFPT electron–phonon coupling with its ground state, Boltzmann resistivity and Eliashberg equations (9 atoms, 324 k-points, 12-point q-mesh, 6,144-point fine k- and q-mesh): 12 min on 60 vCPUs (Intel Xeon).", "Together these used 12 vCPU-hours."]}}